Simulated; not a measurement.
{"formula": "Pb4FeSb6S14", "space_group": "P2_1/c", "property": "orbital make-up of the electronic states", "method": {"name": "r²SCAN, with Löwdin's projections of the states", "program": "our DFT code", "known_error": "In our tests on 61 crystals, our DFT code and VASP agreed within 0.05 eV on a centre and 1 point on a share nine times in ten, but another choice of orbitals often changes a share by 10 to 60% of itself, and typically moves a centre by 0.1 eV, or by 0.3 for an early metal's d and 0.7 for a metal's p."}, "notes": ["Our DFT code projects the states on free atoms' orbitals, made orthogonal by Löwdin's method, and our own script averages over energy, so counts and shares are approximate.", "A shell's centre is the mean energy of the middle 80% of its filled states, over all its element's atoms, and its marks are the means around their 10% and 90% points. Its count includes its share of the bonds, so a formally empty shell has one too.", "Energies are from the valence-band top, and states are counted down to −12 eV, or −17 for Pb 6s, Pb 6p, Sb 5s, Sb 5p and S 3p. A shell may have gaps between its marks, so its centre is a mean and needn't be a level. Weight in a distant band can pull a mark far out, and the centre too.", "The shares of the highest filled and the lowest empty state are means over any states that are degenerate with them. Those within 0.3 eV can differ, since a flatter band nearby can outweigh that state.", "The rest of the states lies in shells that aren't named, such as most elements' outer s, or in no orbital, as between the atoms. Most metals' empty p shells aren't projected on, so their neighbours' counts and shares take in part of that weight.", "These states are calculated without spin–orbit coupling, which would split Pb 6p and Sb 5p.", "The remaining notes are on the crystal's structure and ground state.", "r²SCAN's large moments can open a gap in a chalcogenide or pnictide of Fe, Co or Ni that is really a metal, as FeSe is, though a real gap may also be over twice as wide.", "r²SCAN can choose the wrong magnetic order, or give one to a crystal that really has none."], "caution": "The crystal's structure or ground state is in some doubt; see the notes after the results.", "values": {"filled_shells": {"Pb 6s": {"electrons_per_atom": 2.0, "centre_eV": -7.82, "lower_mark_eV": -10.0, "upper_mark_eV": -2.3}, "Pb 6p": {"electrons_per_atom": 1.5, "centre_eV": null, "lower_mark_eV": null, "upper_mark_eV": -2.2}, "Fe 3d": {"electrons_per_atom": 6.3, "centre_eV": -2.99, "lower_mark_eV": -4.9, "upper_mark_eV": -0.2}, "Sb 5s": {"electrons_per_atom": 1.8, "centre_eV": -9.17, "lower_mark_eV": -14.5, "upper_mark_eV": -2.3}, "Sb 5p": {"electrons_per_atom": 2.4, "centre_eV": null, "lower_mark_eV": null, "upper_mark_eV": -2.3}, "S 3p": {"electrons_per_atom": 4.7, "centre_eV": -3.35, "lower_mark_eV": -6.5, "upper_mark_eV": -1.5}}, "shares_within_0.3_eV_of_the_valence_band_top_percent": {"Fe 3d": 91, "S 3p": 5, "Pb 6p": 1, "the rest": 3}, "shares_within_0.3_eV_of_the_conduction_band_bottom_percent": {"Sb 5p": 53, "S 3p": 18, "Pb 6p": 6, "Fe 3d": 5, "Sb 5s": 1, "the rest": 15}, "shares_of_the_highest_filled_state_percent": {"Fe 3d": 90, "S 3p": 7, "Pb 6p": 1, "the rest": 2}, "shares_of_the_lowest_empty_state_percent": {"Sb 5p": 57, "S 3p": 20, "Pb 6p": 5, "Sb 5s": 1, "the rest": 17}}, "structure": {"cell": {"a": 4.095, "b": 19.409, "c": 15.75, "beta": 92.14}, "sites": [["Pb", "4e", 0.0403, 0.1387, 0.1792], ["Pb", "4e", 0.0717, 0.2438, 0.4207], ["Fe", "2a", 0, 0, 0], ["Sb", "4e", 0.3544, 0.6611, 0.8751], ["Sb", "4e", 0.3591, 0.5548, 0.1052], ["Sb", "4e", 0.3918, 0.0579, 0.8172], ["S", "4e", 0.0133, 0.6017, 0.5831], ["S", "4e", 0.0303, 0.0083, 0.2844], ["S", "4e", 0.0572, 0.1062, 0.4985], ["S", "4e", 0.1039, 0.2027, 0.7172], ["S", "4e", 0.4107, 0.7304, 0.4538], ["S", "4e", 0.4382, 0.6617, 0.1869], ["S", "4e", 0.4726, 0.5449, 0.4064]], "relaxed_in": "r²SCAN", "starting_structure": "a measured one from the Crystallography Open Database"}, "ground_state": {"method": "r²SCAN", "program": "our DFT code", "energy_above_hull_meV_per_atom": 14, "magnetic_order": "antiferromagnetic", "kind_of_order_is_decided_in_this_method": false}, "notes_on_the_results": {"notes": ["Part of Pb 6p lies far down, among the s bands, which pull its lower mark down to −13.8 eV, and can pull its centre too, which comes out at −4.99 eV, so neither is given as a value.", "Part of Sb 5p lies far down, among the s bands, which pull its lower mark down to −13.0 eV, and can pull its centre too, which comes out at −5.15 eV, so neither is given as a value.", "The remaining notes are on the crystal's structure and ground state.", "The magnetic order is undecided, since the lowest states are too close to rank with confidence."]}, "run_times": {"this_property": ["Our DFT code, r²SCAN single point with density of states, 2 runs (50 atoms, 168-point k-mesh for the density of states, spin-polarised): 23 min (63 k-points) and 54 min (90 k-points) on 16 vCPUs (AMD EPYC)."]}}